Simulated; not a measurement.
{"formula": "Fr3PdF5", "space_group": "P4/mbm", "property": "spin–orbit splittings at the band edges", "method": {"name": "r²SCAN with spin–orbit coupling", "program": "dft", "known_error": "In our tests on 11 semiconductors with no atom heavier than tellurium, r²SCAN's split-off energies were typically 5% under the measured ones (in Carrier and Wei, arXiv:cond-mat/0403409), while its gaps are usually too narrow, and its spin splittings have had only one test against measurement (Sakano et al., arXiv:1205.3005)."}, "notes": ["The bands, and so the gap, were made self-consistent with spin–orbit coupling, with no atom moved.", "The crystal has an inversion, which with time reversal keeps every level twofold, so no band's spins are split.", "Coordinates of k are in the reciprocal axes of the conventional cell.", "The remaining notes are on the crystal's structure and ground state.", "Nearly all the compounds of Fr from which the hull is built are copies of like elements' compounds, so a missing competing phase is likelier than usual.", "In our tests on compounds of Rh, Ir, Pd, Pt or Au with oxygen or a halogen, the gap in r²SCAN was typically 30 to 50% narrower than HSE06's, which may itself be too wide.", "With spin–orbit coupling a gap in r²SCAN is usually too narrow, so it needn't be nearer the real one than the gap without."], "caution": "Some of these results are doubtful; see the notes after them.", "values": {"r²SCAN_gap_without_the_coupling_eV": 2.76, "r²SCAN_gap_with_the_coupling_eV": 2.65, "valence_top_at": "M", "conduction_bottom_at": "near k = (0.23, 0.21, 0.5)", "valence_spin_splitting_meV": 0, "valence_spin_splitting_coefficient_α_eV_Å": 0, "conduction_spin_splitting_meV": 0, "conduction_spin_splitting_coefficient_α_eV_Å": 0}, "structure": {"cell": {"a": 8.075, "c": 6.746}, "sites": [["Fr", "2a", 0, 0, 0], ["Fr", "4h", 0.1779, 0.6779, 0.5], ["Pd", "2d", 0, 0.5, 0], ["F", "2b", 0, 0, 0.5], ["F", "8k", 0.3757, 0.8757, 0.2019]], "relaxed_in": "r²SCAN", "starting_structure": "a guess, made by putting other elements into another crystal's structure, with its cell estimated from like compounds, by learned potentials and a fit to DFT's volumes"}, "ground_state": {"method": "r²SCAN", "program": "dft", "energy_above_hull_meV_per_atom": 0, "magnetic_order": "none"}, "notes_on_the_results": {"notes": ["Without the coupling, the valence edge at Γ has three levels within 43 meV. With it, the second pair of levels there lies 15 meV lower than the first, and the third 91 meV lower. The closest fit to one threefold level has a split-off energy of 77 meV. That doesn't count as a value, since without the coupling another level lies only 6.6 meV beyond them, and may be among those pairs.", "Without the coupling, the conduction edge isn't a threefold level that lies clear of the other bands, so it gets no split-off energy."]}, "run_times": {"this_property": ["r²SCAN+SOC single point with band energies (18 atoms, 24 k-points, with a search for the band edges over many further k-points): 12 min on 16 vCPUs (Intel Xeon)."]}}